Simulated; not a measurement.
{"formula": "LiIrAl2", "space_group": "Fm-3m", "property": "Bader charges", "method": {"name": "r²SCAN, with Bader's analysis of the density", "program": "our DFT code", "known_error": "In our tests on over 100 crystals, our DFT code's and VASP's mean charges of an element differed by 0.01 e in the median, and by about 0.3 e at most, in perchlorates, where our DFT code's match a calculation with all the electrons."}, "notes": ["A Bader charge is not an oxidation state: in a salt it's usually smaller, and in an alloy it also counts how the atoms share the space.", "Our own script averages the atoms' charges, and gives any maximum of the density on a bond between two like atoms of a non-metal or metalloid to those atoms.", "Electrons between the atoms, as in an electride, count as an atom's unless the density has a maximum there.", "The values leave out spin–orbit coupling."], "values": {"mean_charges_e": {"Li": 0.84, "Ir": -4.51, "Al": 1.84}, "mean_basin_volumes_Å3": {"Li": 3.0, "Ir": 37.1, "Al": 7.0}}, "structure": {"cell": {"a": 6.002}, "sites": [["Li", "4a", 0, 0, 0], ["Ir", "4b", 0.5, 0.5, 0.5], ["Al", "8c", 0.25, 0.25, 0.25]], "relaxed_in": "r²SCAN", "starting_structure": "a measured one from the Crystallography Open Database"}, "ground_state": {"method": "r²SCAN", "program": "our DFT code", "energy_above_hull_meV_per_atom": 0, "magnetic_order": "none"}, "run_times": {"this_property": ["Our DFT code, r²SCAN single point with Bader charges (4 atoms, 16×16×16 k-mesh): 7 s on 4 vCPUs (AMD EPYC)."]}}